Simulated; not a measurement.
{"formula": "W", "space_group": "Pm-3n", "property": "dilute substitutional solute", "of": {"solute": "Bi"}, "method": {"name": "r²SCAN supercell, relaxed in a fixed cell and corrected for its strain", "program": "dft", "known_error": "In pure non-magnetic metals, plain r²SCAN missed 22 measured heats of solution by 0.13 eV on average and up to 0.5, 32 changes of volume by 0.6 Å³ and up to 3.8, with transition metals' the worst, and 18 bindings with a vacancy by 0.07 eV and up to 0.2, and all three heats at saturation were 0.3 to 0.7 eV too high."}, "notes": ["One atom of Bi took the place of one of W in a supercell of 64 atoms that repeats every 10.1 Å, and the atoms were relaxed in the fixed cell. Each of two unlike sites was calculated.", "No site between the atoms was calculated. Each relaxation kept its starting symmetry, so a lower form with less would have been missed. Zero-point motion and the entropy of vibrations are left out.", "An element's sites are numbered in the order in which the structure lists them.", "The values leave out spin–orbit coupling.", "The remaining notes are on the crystal's structure and ground state.", "A real form can lie above another if it is made at high pressure or temperature. DFT can also misrank two forms, as r²SCAN puts rutile above anatase, and hcp Co above bcc."], "values": {"replaces": "W", "site": ["W", "2a", 0, 0, 0], "heat_of_solution_from_its_element_eV": 3.73, "the_same_with_the_replaced_atom_put_in_its_reference_form_eV": 3.62, "heat_of_solution_at_saturation_eV": null, "change_of_volume_Å3_per_solute_atom": 5.7, "strongest_binding_with_a_neighbouring_vacancy_eV": 1.24}, "structure": {"cell": {"a": 5.054}, "sites": [["W", "2a", 0, 0, 0], ["W", "6c", 0.25, 0, 0.5]], "relaxed_in": "r²SCAN", "starting_structure": "a calculated one from the Open Quantum Materials Database"}, "ground_state": {"method": "r²SCAN", "program": "dft", "energy_above_hull_meV_per_atom": 111, "magnetic_order": "none"}, "notes_on_the_results": {"notes": ["Its heat of solution on W1 is 3.62 eV, counted from rhombohedral Bi (space group R-3m). It would be 3.71 eV on W2. None of the compounds of Bi that were calculated would form first, so the heat at saturation is the same. The higher that is, the less dissolves. The heats in these notes put the replaced atom in its element's reference form, which by this method lies 110 meV per atom below the host. That lowers them by as much, or by more where a compound sets one. The heat at saturation isn't settled for this form of the host, and is only for information.", "Relaxing moves the nearest atoms: 12 W by 0.07 Å outwards on average. By the cell's stress and the host's bulk modulus, each atom of Bi would swell the crystal by 5.7 Å³, or 35% of a mean atom's volume. For the fixed cell's strain, 0.02 eV has been taken off its energy there. No moment was put on the solute.", "Its binding energy with a vacancy of W2 at 2.83 Å is 1.24 eV, so they attract. There the Bi, which is on W1, moves 0.26 Å towards the empty site. That is counted from the solute and the vacancy in cells of their own, with every cell corrected for its strain.", "The remaining notes are on the crystal's structure and ground state.", "The crystal lies 111 meV per atom above another structure of this formula, a measured one (COD 9006486) in space group Im-3m."]}, "run_times": {"this_property": ["Choice of a supercell: 2 s on 16 vCPUs (AMD EPYC).", "r²SCAN single point, 3 runs (8 atoms, 1,024 k-points): 7 to 11 s each on 4 vCPUs (AMD EPYC), summing to 27 s.", "r²SCAN single point, 8 runs: from 33 s (64 atoms, 3×3×3 k-mesh, spin-polarised) to 5.2 min (63 atoms, 128 k-points) on 16 vCPUs (AMD EPYC), summing to 18 min.", "r²SCAN relaxation in a fixed cell, 8 runs (3×3×3 k-mesh): from 28 s (64 atoms, 5 steps) to 2.6 min (63 atoms, 6 steps) on 16 vCPUs (AMD EPYC), summing to 9.8 min.", "Together these used 7.3 vCPU-hours.", "Its runs, timed or not, include those on the perfect crystal, but not any shared ones behind its elements' energies and its competing phases."]}}